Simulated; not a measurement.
{"formula": "Y4MnS7", "space_group": "Cm", "property": "infrared spectrum", "method": {"name": "r²SCAN, from the harmonic vibrations at Γ and the Born charges, with those charges from Berry phases, and with the electronic permittivity in HSE06", "program": "dft", "known_error": "In our tests of r²SCAN on 200 measured infrared and Raman lines of 41 crystals, half of the frequencies were within 1.6% and nine in ten within 7%, soft ones worst, but no intensity was compared with a measurement; none of those tests was on a magnet."}, "notes": ["In our tests HSE06's electronic permittivity was 5% below the measured one in MnO, and 7 to 25% below PBEsol+U's in four oxides.", "By symmetry, the optical modes are 22A′ + 11A″, seen in both Raman and infrared spectra.", "Only a few kinds of bond are examined in naming a mode's motion, so it may also stretch others.", "The magnetic order has less symmetry than the atoms, and the modes are averaged over its domains, so any splitting that it causes is left out.", "The lines are at their harmonic, transverse frequencies. Stability away from Γ wasn't calculated. Intensities are areas, averaged over directions and for a mole of the formula as it's written. A relative one has the largest as 100. Brackets give the direction of the field that is absorbed. Only the main shares of the kinetic energy are given.", "The remaining notes are on the crystal's structure and ground state.", "r²SCAN can choose the wrong magnetic order, or give one to a crystal that really has none."], "caution": "Some of these results are doubtful; see the notes after them.", "values": {"infrared_active_lines": 33, "strongest_line_cm-1": 209, "its_intensity_km_per_mol": 1389, "total_intensity_km_per_mol": 6930, "highest_polar_longitudinal_frequency_cm-1": 355, "lines": [{"frequency_cm-1": 30, "symmetry": "A′ (⊥ b)", "relative_intensity": 12, "raman_active": true, "kinetic_energy": "S 54%, Y 43%"}, {"frequency_cm-1": 60, "symmetry": "A″ (∥ b)", "relative_intensity": 0, "raman_active": true, "kinetic_energy": "Y 56%, S 23%, Mn 21%"}, {"frequency_cm-1": 82, "symmetry": "A″ (∥ b)", "relative_intensity": 0, "raman_active": true, "kinetic_energy": "Y 75%, S 22%"}, {"frequency_cm-1": 92, "symmetry": "A′ (⊥ b)", "relative_intensity": 0, "raman_active": true, "kinetic_energy": "Y 71%, S 19%"}, {"frequency_cm-1": 93, "symmetry": "A″ (∥ b)", "relative_intensity": 3, "raman_active": true, "kinetic_energy": "Mn 61%, Y 33%", "motion": "stretches Mn–S"}, {"frequency_cm-1": 99, "symmetry": "A″ (∥ b)", "relative_intensity": 0, "raman_active": true, "kinetic_energy": "Y 86%"}, {"frequency_cm-1": 105, "symmetry": "A′ (⊥ b)", "relative_intensity": 13, "raman_active": true, "kinetic_energy": "S 38%, Y 33%, Mn 30%"}, {"frequency_cm-1": 120, "symmetry": "A′ (⊥ b)", "relative_intensity": 2, "raman_active": true, "kinetic_energy": "Y 63%, S 34%"}, {"frequency_cm-1": 132, "symmetry": "A′ (⊥ b)", "relative_intensity": 6, "raman_active": true, "kinetic_energy": "Mn 48%, Y 39%"}, {"frequency_cm-1": 134, "symmetry": "A′ (⊥ b)", "relative_intensity": 0, "raman_active": true, "kinetic_energy": "Y 66%, S 32%"}, {"frequency_cm-1": 151, "symmetry": "A′ (⊥ b)", "relative_intensity": 7, "raman_active": true, "kinetic_energy": "Y 47%, S 30%, Mn 23%"}, {"frequency_cm-1": 157, "symmetry": "A′ (⊥ b)", "relative_intensity": 36, "raman_active": true, "kinetic_energy": "Y 54%, S 45%", "motion": "stretches Y–S"}, {"frequency_cm-1": 161, "symmetry": "A″ (∥ b)", "relative_intensity": 30, "raman_active": true, "kinetic_energy": "S 86%"}, {"frequency_cm-1": 168, "symmetry": "A′ (⊥ b)", "relative_intensity": 23, "raman_active": true, "kinetic_energy": "Mn 45%, S 33%, Y 22%", "motion": "stretches Mn–S"}, {"frequency_cm-1": 187, "symmetry": "A′ (⊥ b)", "relative_intensity": 5, "raman_active": true, "kinetic_energy": "S 68%, Y 30%"}, {"frequency_cm-1": 197, "symmetry": "A′ (⊥ b)", "relative_intensity": 13, "raman_active": true, "kinetic_energy": "S 70%, Y 29%"}, {"frequency_cm-1": 202, "symmetry": "A′ (⊥ b)", "relative_intensity": 25, "raman_active": true, "kinetic_energy": "S 56%, Y 41%"}, {"frequency_cm-1": 205, "symmetry": "A″ (∥ b)", "relative_intensity": 16, "raman_active": true, "kinetic_energy": "S 84%, Y 16%", "motion": "stretches Y–S"}, {"frequency_cm-1": 209, "symmetry": "A″ (∥ b)", "relative_intensity": 100, "raman_active": true, "kinetic_energy": "S 75%, Y 25%", "motion": "stretches Y–S"}, {"frequency_cm-1": 214, "symmetry": "A″ (∥ b)", "relative_intensity": 0, "raman_active": true, "kinetic_energy": "S 81%, Y 19%", "motion": "stretches Y–S"}, {"frequency_cm-1": 221, "symmetry": "A′ (⊥ b)", "relative_intensity": 30, "raman_active": true, "kinetic_energy": "S 52%, Y 44%"}, {"frequency_cm-1": 226, "symmetry": "A″ (∥ b)", "relative_intensity": 30, "raman_active": true, "kinetic_energy": "S 84%, Y 16%", "motion": "stretches Y–S"}, {"frequency_cm-1": 242, "symmetry": "A′ (⊥ b)", "relative_intensity": 64, "raman_active": true, "kinetic_energy": "S 70%, Y 29%", "motion": "stretches Y–S"}, {"frequency_cm-1": 250, "symmetry": "A″ (∥ b)", "relative_intensity": 10, "raman_active": true, "kinetic_energy": "S 93%"}, {"frequency_cm-1": 251, "symmetry": "A″ (∥ b)", "relative_intensity": 0, "raman_active": true, "kinetic_energy": "S 99%", "motion": "stretches Y–S"}, {"frequency_cm-1": 256, "symmetry": "A′ (⊥ b)", "relative_intensity": 24, "raman_active": true, "kinetic_energy": "S 83%, Y 17%", "motion": "stretches Y–S"}, {"frequency_cm-1": 271, "symmetry": "A′ (⊥ b)", "relative_intensity": 2, "raman_active": true, "kinetic_energy": "S 95%", "motion": "stretches Y–S"}, {"frequency_cm-1": 274, "symmetry": "A′ (⊥ b)", "relative_intensity": 14, "raman_active": true, "kinetic_energy": "S 88%", "motion": "stretches Y–S"}, {"frequency_cm-1": 291, "symmetry": "A′ (⊥ b)", "relative_intensity": 20, "raman_active": true, "kinetic_energy": "S 90%", "motion": "stretches Y–S"}, {"frequency_cm-1": 307, "symmetry": "A′ (⊥ b)", "relative_intensity": 2, "raman_active": true, "kinetic_energy": "S 90%", "motion": "stretches Y–S"}, {"frequency_cm-1": 316, "symmetry": "A′ (⊥ b)", "relative_intensity": 2, "raman_active": true, "kinetic_energy": "S 90%", "motion": "stretches Y–S"}, {"frequency_cm-1": 322, "symmetry": "A′ (⊥ b)", "relative_intensity": 8, "raman_active": true, "kinetic_energy": "S 87%", "motion": "stretches Y–S"}, {"frequency_cm-1": 332, "symmetry": "A′ (⊥ b)", "relative_intensity": 0, "raman_active": true, "kinetic_energy": "S 93%", "motion": "stretches Y–S"}]}, "structure": {"cell": {"a": 12.553, "b": 3.806, "c": 11.473, "beta": 105.22}, "sites": [["Y", "2a", 0, 0, 0], ["Y", "2a", 0.1179, 0, 0.4387], ["Y", "2a", 0.3073, 0, 0.2023], ["Y", "2a", 0.6929, 0, 0.7967], ["Mn", "2a", 0.8893, 0, 0.5846], ["S", "2a", 0.0368, 0, 0.7822], ["S", "2a", 0.2724, 0, 0.6525], ["S", "2a", 0.3393, 0, 0.9534], ["S", "2a", 0.5041, 0, 0.5167], ["S", "2a", 0.6602, 0, 0.0578], ["S", "2a", 0.7483, 0, 0.3667], ["S", "2a", 0.9642, 0, 0.2216]], "relaxed_in": "r²SCAN", "starting_structure": "a calculated one from the Materials Project"}, "ground_state": {"method": "r²SCAN", "program": "dft", "energy_above_hull_meV_per_atom": 34, "magnetic_order": "antiferromagnetic"}, "notes_on_the_results": {"notes": ["Those differ slightly, which adds to the error of any difference between the runs, and can by itself fail a check.", "The Born charges, as means over directions and each element's atoms, are 3.91 for Y, 2.66 for Mn and −2.62 for S. A line's dipole needn't follow from the mean Born charges, since their principal values run from −3.28 to −1.76 for S.", "The remaining notes are on the crystal's structure and ground state.", "Without a U, the gap in r²SCAN of a compound with moments on an open d shell can be several times too narrow."]}, "run_times": {"this_property": ["r²SCAN finite-difference Γ-point phonons with their ground state (24 atoms, 60 k-points, spin-polarised): 33 min on 16 vCPUs (AMD EPYC 9R45).", "r²SCAN single point with Berry-phase polarisation, 73 runs (24 atoms, 120 k-points, spin-polarised): 2.0 to 24 min each on 4 vCPUs, summing to 6.2 h.", "HSE06 single point (24 atoms, 18 k-points, spin-polarised): 87 s on 16 vCPUs (AMD EPYC).", "HSE06 DFPT permittivity and Born charges with their ground state (24 atoms, 18 k-points, further k-points of its own for the field's response, spin-polarised): 32 min on 32 vCPUs (AMD EPYC).", "r²SCAN finite-difference Γ-point phonons with their ground state (24 atoms, 192 k-points, spin-polarised): 4.4 h on 16 vCPUs (AMD EPYC).", "Together these used 121 vCPU-hours."]}}